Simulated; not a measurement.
{"formula": "Na2Ca3B5O8(SO4)2(OH)2Cl", "space_group": "C2/c", "property": "point defect", "of": {"defect": "Na vacancy"}, "method": {"name": "r²SCAN supercell at one k-point, searched from several starting structures in PBEsol, corrected for its size, and set against HSE06's band edges", "program": "VASP 6.6.1, with our DFT code for the band edges and the permittivity, and pydefect 0.10.1 for the correction", "known_error": "This sort of defect wasn't checked systematically, but donors' levels deeper than 0.1 eV were 0.4 eV from measured ones on average, and anion vacancies' 0.6 eV, and localised holes were up to 0.8 eV too deep; formation energies were 0.5 eV off for Schottky and Frenkel pairs, nearly all in halides, and a like calculation of neutral oxygen vacancies was 0.8 eV off."}, "notes": ["Charges from +1 to −1 were calculated, in a supercell of 198 atoms whose images lie 10.1 Å apart. There, at one mean-value k-point, away from Γ, VASP relaxed five defect structures with PBEsol, and then, with r²SCAN, the best at each charge that the defect held. A relaxation stops, often at its first step in the second functional, once it is predicted to gain under 4 meV more in the first or 8 meV in the second, and that gain is counted. One that runs out of steps may have up to 50 meV left. The size correction (after Kumagai and Oba) uses a static permittivity of 6.8 to 7.9 by axis.", "The remaining notes are on the crystal's structure and ground state.", "The gap in r²SCAN is typically 20 to 30% too narrow, by our tests."], "caution": "Some of these results are doubtful; see the notes after them.", "values": {"host_band_gap_eV": 7.51, "stable_charges": [0, -1], "further_charges_may_be_stable": true, "transition_levels": [{"charges": "0/-1", "above_valence_band_eV": 1.96, "below_conduction_band_eV": 5.55, "kind": "hole localised at the defect"}], "formation_energy_with_fermi_level_at_valence_band_top_eV": {"0": 1.6, "-1": 3.56}, "formation_energy_with_fermi_level_in_mid_gap_eV": -0.2, "growth_for_these_energies": {"favours_the_defect": "most", "chemical_potentials_from_elements_at_0_K_eV": {"Na": -3.0}, "in_equilibrium_with": ["Cl₂ gas at 1000 K and 1 bar", "O₂ gas at 1000 K and 1 bar", "solid CaSO₄ from the Materials Project", "solid Ca₂B₈O₁₃(OH)₂ from the Materials Project", "solid CaB₃O₄(OH)₃ from the Materials Project", "solid Na₂Ca(SO₄)₂ from the Materials Project"]}, "opposite_growth": {"chemical_potentials_from_elements_at_0_K_eV": {"Na": -2.48}, "in_equilibrium_with": ["H₂ gas at 1000 K and 1 bar", "solid NaCl from the Materials Project", "solid CaSO₄ from the Materials Project", "solid CaB₃O₅(OH) from the Materials Project", "solid Na₂Ca(SO₄)₂ from the Materials Project"], "adds_to_formation_energy_eV": 0.52}, "unpaired_electrons": {"0": 1, "-1": 0}, "capture_of_a_carrier": {"charge_before": 0, "captures": "electron", "zero_phonon_line_eV": 5.55, "relaxation_energy_eV": 1.58, "mean_phonon_energy_meV": 123, "huang_rhys_factor": null, "classical_barrier_to_nonradiative_capture_eV": 2.5, "emission_peak_if_radiative_eV": 3.97, "emission_width_at_300_K_eV": 1.05}}, "structure": {"cell": {"a": 10.088, "b": 7.825, "c": 18.704, "beta": 92.82}, "sites": [["Na", "8f", 0.157, 0.2775, 0.0764], ["Ca", "4e", 0, 0.3928, 0.25], ["Ca", "8f", 0.0879, 0.2595, 0.5975], ["H", "8f", 0.1523, 0.0551, 0.423], ["B", "4e", 0, 0.8067, 0.25], ["B", "8f", 0.1658, 0.0137, 0.8175], ["B", "8f", 0.2397, 0.2694, 0.7496], ["S", "8f", 0.1376, 0.477, 0.4223], ["Cl", "4a", 0, 0, 0], ["O", "8f", 0.0128, 0.4548, 0.3759], ["O", "8f", 0.0397, 0.1017, 0.8151], ["O", "8f", 0.1105, 0.3114, 0.7297], ["O", "8f", 0.1352, 0.345, 0.9499], ["O", "8f", 0.1383, 0.3542, 0.4809], ["O", "8f", 0.154, 0.1425, 0.2725], ["O", "8f", 0.22, 0.0338, 0.3891], ["O", "8f", 0.2291, 0.3709, 0.2096], ["O", "8f", 0.2471, 0.0446, 0.6223]], "relaxed_in": "r²SCAN", "starting_structure": "a calculated one from the Materials Project"}, "ground_state": {"method": "r²SCAN", "program": "our DFT code", "energy_above_hull_meV_per_atom": 0, "magnetic_order": "none"}, "notes_on_the_results": {"notes": ["Aligned by the mean electrostatic potential, HSE06's valence-band top lies 0.85 eV below r²SCAN's, and its conduction-band bottom 0.30 eV above r²SCAN's, whose gap is 6.36 eV with the supercell's settings. Unless it is said below, a deep level stays put while those edges move, so its depth changes by that edge's shift.", "At the level (0/−1) the hole is localised on a single O (one with 1 B, 1 Ca and 1 H neighbours). Its energy is taken from the orbital that it empties, in the distorted cell with that orbital filled, since r²SCAN would spread it out, and moves with the valence-band top from r²SCAN to HSE06. It isn't known whether the defect can turn positive, since no starting structure put a second hole into the first one's distortion.", "At a charge of −1, its 6 nearest O (at first 2.38 to 2.80 Å away) move about 0.15 Å outwards, and its nearest H (at first 2.90 Å away) moves about 0.2 Å inwards. At a charge of 0 the defect has the localised hole. 74% of its orbital is on one O, with 18% on another O nearby. The first O's bond to H, of 0.97 Å, lengthens by 0.04 Å, its bond to B, of 1.45 Å, lengthens by 0.09 Å, and its bond to Ca, of 2.42 Å, lengthens by 0.33 Å.", "At a charge of 0 the defect can capture an electron from the conduction-band bottom, which frees 5.55 eV. The atoms then move, by 3.5 amu^½ Å in mass-weighted distance, and give 1.58 eV to phonons, so the emission peaks at 3.97 eV. Of that relaxation, 0.32 eV is the correction for the cell's size, mostly for the ions' polarisation beyond it. The motion and its forces are only those within the cell. By the forces that set off that motion, the phonons' mean energy is 123 meV, and so the Huang–Rhys factor is 13. That makes the band 1.04 eV wide at half its height in the cold, and 1.05 eV at 300 K. The two states' parabolas cross 2.5 eV up, which is the classical barrier to capture without light. Any error in HSE06's gap passes into these energies. Stiff modes rule the phonons' mean energy, and far softer ones the atoms' motion, so that Huang–Rhys factor can't be trusted. The electron is taken from its band's edge, though by this method it first traps itself in this crystal, by 1.09 eV, which would lower the zero-phonon line by as much. In our tests in GaN, this method's emission peaks were 0.15 to 0.9 eV too low.", "By this method a hole also traps itself in the perfect crystal, by 1.17 eV, so no more than the rest of its depth binds it to the defect.", "Cl₂, H₂ and O₂ are taken as no richer than at 1000 K and 1 bar, and all else is at 0 K. With the Fermi level less than 3.95 eV below the conduction-band bottom its energy is below zero, so it would form until it had pushed the Fermi level back.", "HSE06 often makes so wide a gap too narrow, by a few tenths of an eV or, in the widest, by over 2 eV, so levels may lie further from one edge or both than is given, and one just inside the true gap may be missed. The edges' error also passes into the formation energies of charged states, and of those with a shallow or localised carrier."]}, "run_times": {"this_property": ["Our DFT code, r²SCAN single point (66 atoms, 16 k-points): 10 s on 16 vCPUs (AMD EPYC).", "Our DFT code, HSE06 single point with band energies (66 atoms, 9 k-points, bands at 1 k-point): 3.3 min on 16 vCPUs (AMD EPYC).", "Our DFT code, r²SCAN single point with band energies (66 atoms, 30 k-points, bands at 4 k-points): 13 s on 16 vCPUs (AMD EPYC).", "Our DFT code, r²SCAN DFPT Γ-point phonons, permittivity and Born charges with their ground state (66 atoms, 16 k-points, further k-points of its own for the field's response): 4.1 min on 16 vCPUs (AMD EPYC).", "pydefect, finite-size charge corrections, 14 runs: 2 to 7 s each on 4 vCPUs, summing to 59 s.", "Its runs, timed or not, include those on the perfect crystal, and any on an element, but not those behind its hull of competing phases."]}}